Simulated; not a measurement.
{"formula": "LaRu3Si2", "space_group": "P6/mmm", "property": "surface energy and work function", "of": {"face": "(1 0 -1 0)", "terminations": ["Si, with 2 Ru at 0.86 Å beneath it as cut", "LaRu, with Si at 1.71 Å beneath it as cut"]}, "method": {"name": "r²SCAN on a slab", "program": "dft", "known_error": "In our r²SCAN tests, work functions were 0.2 eV too low on average and up to 0.7 (37 faces of 16 crystals), and five elements' mean surface energies within 21% of measurement; compounds' are untested."}, "notes": ["The surface stress is rough: in our test on one face of a metal, it went from 0.8 to 1.9 N/m with the mesh and the thickness.", "The cut breaks 20.6 La–Ru (3.39 Å), 15.4 La–Si (3.43 Å), 10.3 Ru–Ru (2.97 Å) and 10.3 Ru–Si (2.37 Å) bonds per nm², for the two new faces together.", "The slab's two sides differ, so its energy and stress are their means, and any pair of numbers is in the order of the terminations.", "The slab is bare and stoichiometric. A learned potential (PET-OMat) chose its cut and starting positions, from which r²SCAN relaxed it, with its middle held. A reconstruction may have been missed, and no other thickness was tried."], "caution": "Some of these results are doubtful; see the notes after them.", "structure": {"cell": {"a": 5.936, "c": 3.277}, "sites": [["La", "1a", 0, 0, 0], ["Ru", "3g", 0.5, 0, 0.5], ["Si", "2c", "1/3", "2/3", 0]], "relaxed_in": "r²SCAN", "starting_structure": "a calculated one from the Materials Project", "slab": {"atoms": 18, "thickness_A": 15.4, "surface_cell": {"a": 3.28, "b": 5.94, "gamma": 90.0}}}, "values": {"mean_surface_energy_J_per_m2": 2.2, "work_function_eV": [4.87, 3.47], "mean_tensile_surface_stress_averaged_over_directions_N_per_m": 0.7, "outer_atoms_move_out_from_slab_middle_A": [{"Si": -0.17}, {"La": -0.35, "Ru": 0.03}]}, "ground_state": {"method": "r²SCAN", "program": "dft", "energy_above_hull_meV_per_atom": 94, "magnetic_order": "none"}, "notes_on_the_results": {"notes": ["The final run, on a finer mesh than the relaxation's, leaves forces of up to 0.09 eV/Å, so the moves are rough.", "Another cut of this face gives 2.15 J/m²."]}, "run_times": {"this_property": ["The learned potential PET-OMat, first guess at the structure, which DFT may not use (6 atoms): 13 s on 4 vCPUs (AMD EPYC).", "The learned potential PET-OMat, screening and relaxations of candidate slabs, 3 runs (at most 112 atoms): from 49 s (1 face) to 4.8 min (11 faces) on 16 vCPUs (AMD EPYC), summing to 6.7 min.", "r²SCAN relaxation in a fixed cell, 7 runs (cell with vacuum): from 26 s (30 atoms, 49 k-points, 5 steps) to 2.9 min (60 atoms, 18 k-points, 11 steps) on 16 vCPUs (AMD EPYC), summing to 10 min.", "r²SCAN single point, 10 runs: from 20 s (12 atoms, 1,200 k-points) to 2.1 min (60 atoms, 60 k-points, cell with vacuum) on 16 vCPUs (AMD EPYC), summing to 9.4 min.", "r²SCAN single point, 3 runs (6 atoms): from 16 s (2,000 k-points) to 46 s (1,920 k-points) on 4 vCPUs (AMD EPYC), summing to 1.8 min.", "Together these used 7.1 vCPU-hours.", "These runs were for 7 cuts of its faces together."]}}